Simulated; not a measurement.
{"material": "A free film of antipolar orthorhombic (Pbca) ZrO2 with (001) faces, 6 layers of cations thick, at -1.5% biaxial strain, bare", "series": ["A free film of antipolar orthorhombic (Pbca) ZrO2 with (001) faces, 6 layers of cations thick, bare. What changes is the strain.", "A free film of ZrO2 with faces that come from the fluorite cube's {100}, 6 layers of cations thick, at -1.5% biaxial strain, bare. What changes is the phase and its face.", "A free film of a compound in the phase antipolar orthorhombic (Pbca) with (001) faces, 6 layers of cations thick, at -1.5% biaxial strain, bare. What changes is the compound."], "method": "Plane-wave PAW DFT in VASP 6.6.1, with static nuclei and a 600 eV cutoff, on a neutral periodic film of Zr24O48 with 14 Å of vacuum and a dipole correction. It was cut from the crystal's r²SCAN+rVV10 structure (indexed on a cell of 10.068, 5.263 and 5.085 Å at 90.0°, 90.0° and 90.0°), with a face of 5.184 × 9.917 Å at 90.0°. Energies are on a 2×1 k-mesh that is shifted off Γ. Levels are on a 2×2 one with Γ, which can miss a band's edge, and so are HSE06's energies, as differences from r²SCAN+rVV10's. One-shot HSE06 is HSE06's energy and levels on r²SCAN+rVV10's orbitals, without self-consistency. There is no vibrational energy, substrate or electrode. The learned potential PET-MAD, with an electrostatic term of ours, relaxed 1525 arrangements of a face on 5 cuts of the crystal, with the inside held, and then 80 whole films. It also relaxed 17 starts made from the forms that like films take at another thickness or strain, in a smaller cell or in a like compound. With steps from PET-MAD, r²SCAN+rVV10 relaxed 6 structures, and this is the lowest that keeps the phase. The others ended +0.11, +0.12, +0.39, +0.49 and -1.05 eV from it. No larger cell was searched, and no other phase unless this film or a like one fell into it. Every atom was free, with no symmetry. The other functionals' values are single points on that structure and on its crystal's. By our own marks, a film keeps its phase if at most a twentieth of its middle layers' bonds break, as few are new, and as vectors they lie within 0.35 Å of the crystal's on average. A bond that moves by over 1.2 Å counts as broken.", "known_errors": ["r²SCAN+rVV10's bare surface energies, as means over Wulff shapes, against 17 measured on oxides, nearly all by calorimetry on powders: 28% off on average (our mark is 25%), and 7 are too large in size; the changes between them are 79% off (mark 50%), and 37 of 49 go the right way. This missed our marks. The measurements disagree too: monoclinic ZrO2 has 3.45 J/m² by its heat of solution (Radha et al., 2009), and 1.93 by that of adsorbing water (Drazin and Castro, 2015).", "r²SCAN+rVV10's shifts of the outer atoms, against 18 from diffraction on TiO2, Al2O3, MgO and ZnO: 64% off on average (our mark is 40%), and 12 are too large in size; 16 of 18 have the right sign. This missed our marks.", "The crystals' ionisation energies in HSE06, one-shot or self-consistent, against 9 from photoemission on oxides and GaN: 7% off on average (our mark is 10%), and 3 are too large in size; the changes between them are 71% off (mark 50%), and 24 of 27 go the right way. This missed our marks.", "A search with twice the effort, from another seed, found a lower form, by over 0.02 J/m², in 0 of 40 bare films that keep their phase. The largest gain was 0.00 J/m², or 0% of their mean surface energy.", "The records give the forms so found, but a film with no such start may have missed as much.", "In PBEsol, Quantum ESPRESSO's energies for each area differ from VASP's by 1.1% on average, in 82 of our bare films.", "On average over the 319 of our bare ZrO2 films that had both, one-shot HSE06 differs from self-consistent HSE06 by 0.2% in the energy for each area, +0.05 eV (+0.6%) in the ionisation energy and +0.12 eV (+2.4%) in the gap."], "doubts": ["It was cut through a plane of cations, which left at least one face grooved or stepped, with its outer plane only partly filled. Its layers here are equal groups of cations in order of their heights as cut, and one may span two planes.", "Some of these results are doubtful; see the notes after them."], "thickness_at_the_crystal's_density_nm": 1.54, "r²SCAN+rVV10_phase": "Of the 100 bonds that its middle has as cut, it has broken 0, and it has made 0 new. As vectors they lie 0.06 Å from the crystal's. The coordination there is 6.8. So it keeps its phase. It is only metastable, as another film that was found lies 1.05 eV a cell (44 meV per cation) lower in r²SCAN+rVV10, at the same lattice. Of the 84 bonds that that one's middle has as cut, it has broken 18, and it has made 6 new. As vectors they lie 0.62 Å from the crystal's. The coordination there is 6.5. So it has left its phase, as it was cut. Of the compound's crystals that we calculated, each turned and strained to fit, the nearest to its middle is monoclinic (P2₁/c), with the atoms a root-mean-square 0.26 Å off, and the next is non-polar orthorhombic (Pbcn), at 0.27 Å. That is no close fit.", "energies": {"about": "The film's energy over that of its crystal under the same strain, for the area of its two faces, so it's their mean.", "surface_energy_J_per_m2": {"r²SCAN+rVV10": 2.02, "r²SCAN": 1.748, "PBEsol": 1.606, "LDA": 1.868, "one-shot HSE06": 1.616, "spread_as_percent_of_the_main_value": 20}, "the_compound's_usual_phase": "monoclinic (P2₁/c)", "the_film's_energy_over_that_phase's_crystal_meV_per_cation": {"r²SCAN+rVV10": 584.4, "r²SCAN": 536.1, "PBEsol": 485.6, "LDA": 521.6, "one-shot HSE06": 504.3}, "its_own_crystal's_part_of_that_meV_per_cation": {"r²SCAN+rVV10": 44.3, "r²SCAN": 68.8, "PBEsol": 56.1, "LDA": 22.2, "one-shot HSE06": 72.3}}, "r²SCAN+rVV10_stress": {"about": "The film's stress beyond its crystal's, as the mean of its two faces. It's positive where a face would shrink, and x is along the cell's first axis.", "surface_stress_N_per_m": {"xx": -0.67, "yy": 2.19, "xy": -0.01}, "the_crystal's_own_GPa": {"xx": -8.06, "yy": -6.74, "xy": 0.01}}, "levels_eV": {"the_top's_vacuum_over_the_bottom's": {"r²SCAN+rVV10": 0.0, "r²SCAN": 0.0, "PBEsol": 0.0, "LDA": 0.0}, "about_the_edges": "Against the vacuum beside each face. The film's own edges are its last filled and first empty levels, wherever in the film they lie. The crystal's edges are those of the bulk, placed by the mean potential at the middle layers' cations, so they leave out surface states and confinement.", "the_film's_own_edges": {"r²SCAN+rVV10": {"top": {"ionisation_energy": 7.05, "electron_affinity": 3.25}, "bottom": {"ionisation_energy": 7.05, "electron_affinity": 3.25}, "gap": 3.8}, "one-shot HSE06": {"top": {"ionisation_energy": 7.81, "electron_affinity": 2.83}, "bottom": {"ionisation_energy": 7.81, "electron_affinity": 2.83}, "gap": 4.98}}, "the_crystal's_edges": {"r²SCAN+rVV10": {"top": {"ionisation_energy": 7.57, "electron_affinity": 3.23}, "bottom": {"ionisation_energy": 7.57, "electron_affinity": 3.23}, "gap": 4.35}, "one-shot HSE06": {"top": {"ionisation_energy": 8.34, "electron_affinity": 2.76}, "bottom": {"ionisation_energy": 8.34, "electron_affinity": 2.76}, "gap": 5.57}}}, "r²SCAN+rVV10_structure": {"about": "Coordinations are Hoppe's effective ones, with their weighted bond lengths. An anion's charge is Bader's, with its hydrogens'. A face's anions are those down to 1.2 Å under its outer layer of cations.", "space_group_within_0.05_A": "Pca2_1", "its_cut_leaves_two_like_faces": true, "the_crystal": {"coordination": 6.8, "bond_A": 2.137, "bader_charge_e": 2.68, "anions": ["8 O on 3 cations at 2.11 Å, -1.33 e", "8 O on 4 cations at 2.17 Å, -1.34 e"]}, "layers_of_cations_from_the_top": {"coordination": [5.6, 6.6, 6.8, 6.8, 6.6, 5.6], "bond_A": [2.086, 2.133, 2.137, 2.137, 2.133, 2.086], "bader_charge_e": [2.6, 2.66, 2.67, 2.67, 2.66, 2.6]}, "each_face's_anions_and_any_foreign_ones_inside": {"top": ["2 O on 2 cations at 1.98 Å, -1.22 e", "4 O on 3 cations at 2.12 Å, -1.30 e", "2 O on 4 cations at 2.18 Å, -1.34 e"], "bottom": ["2 O on 2 cations at 1.98 Å, -1.22 e", "4 O on 3 cations at 2.12 Å, -1.30 e", "2 O on 4 cations at 2.18 Å, -1.34 e"]}, "cell_A": [[5.184, 0.0, 0.0], [0.0, 9.917, 0.0], [0.0, 0.0, 30.6]], "fractional_positions": {"O": "0.8037 0.7969 0.7713; 0.3038 0.7035 0.7713; 0.2368 0.0005 0.7125; 0.7368 0.5000 0.7125; 0.7201 0.0165 0.7091; 0.2202 0.4839 0.7091; 0.7066 0.7550 0.6905; 0.2066 0.7454 0.6905; 0.6156 0.2947 0.6505; 0.1155 0.2058 0.6504; 0.2731 0.9760 0.6264; 0.7732 0.5245 0.6264; 0.2451 0.4744 0.6249; 0.7450 0.0261 0.6249; 0.8925 0.7952 0.6039; 0.3926 0.7053 0.6039; 0.3888 0.2084 0.5649; 0.8887 0.2921 0.5649; 0.7510 0.5243 0.5424; 0.2510 0.9762 0.5424; 0.7746 0.0244 0.5415; 0.2746 0.4761 0.5414; 0.1345 0.7088 0.5193; 0.6345 0.7917 0.5193; 0.6345 0.2917 0.4807; 0.1345 0.2088 0.4807; 0.2745 0.9761 0.4586; 0.7745 0.5244 0.4586; 0.2509 0.4762 0.4576; 0.7509 0.0243 0.4576; 0.8887 0.7921 0.4351; 0.3887 0.7084 0.4351; 0.3925 0.2053 0.3961; 0.8924 0.2952 0.3961; 0.7450 0.5261 0.3751; 0.2450 0.9745 0.3751; 0.7731 0.0245 0.3736; 0.2730 0.4760 0.3736; 0.1155 0.7058 0.3496; 0.6155 0.7948 0.3495; 0.2064 0.2454 0.3095; 0.7064 0.2551 0.3095; 0.7200 0.5165 0.2909; 0.2201 0.9839 0.2909; 0.7367 0.0000 0.2875; 0.2366 0.5005 0.2875; 0.3036 0.2035 0.2287; 0.8035 0.2969 0.2287", "Zr": "0.4836 0.8489 0.7398; 0.9837 0.6515 0.7398; 0.9741 0.9116 0.6708; 0.4741 0.5889 0.6708; 0.4714 0.1115 0.6677; 0.9714 0.3890 0.6677; 0.0447 0.1153 0.5845; 0.5447 0.3852 0.5845; 0.5464 0.8792 0.5831; 0.0464 0.6213 0.5831; 0.9792 0.3867 0.5010; 0.4792 0.1138 0.5010; 0.4792 0.6138 0.4991; 0.9792 0.8867 0.4990; 0.0463 0.1214 0.4169; 0.5464 0.3793 0.4169; 0.0446 0.6153 0.4155; 0.5447 0.8852 0.4155; 0.4713 0.6115 0.3323; 0.9713 0.8891 0.3323; 0.4740 0.0889 0.3292; 0.9740 0.4116 0.3292; 0.4835 0.3490 0.2602; 0.9835 0.1515 0.2602"}}, "notes_on_the_results": {"doubts": ["Any faces with which it leaves its phase are passed over, so its faces needn't be those that it has at other thicknesses.", "No barrier towards the lower film was calculated, so this one may only rest on a shoulder on the way there."]}, "run_times": ["a crystal's r²SCAN+rVV10 relaxation in VASP, with steps from PET-MAD, 11 runs (12 to 24 atoms): 274 to 1,537 s each on 16 vCPUs (AMD EPYC, Intel Xeon).", "a search of the faces with the learned potential PET-MAD, 6 runs (72 atoms): 176 to 481 s each on 16 vCPUs (AMD EPYC, Intel Xeon).", "a film's r²SCAN+rVV10 relaxation in VASP, with steps from PET-MAD, 6 runs (72 atoms): 698 to 1,100 s each on 16 vCPUs (AMD EPYC, Intel Xeon).", "relaxations with the learned potential PET-MAD, 4 runs (72 atoms): 66 to 119 s each on 8 vCPUs (AMD EPYC, Intel Xeon).", "a film's single points in VASP, in r²SCAN+rVV10, r²SCAN, PBEsol and the LDA, with Bader's charges by critic2 (72 atoms): 1,588 s on 16 vCPUs (Intel Xeon).", "a film's one-shot HSE06 single point in VASP, after one in r²SCAN+rVV10 (72 atoms): 1,111 s on 32 vCPUs (Intel Xeon).", "a crystal's single points in VASP, in r²SCAN+rVV10, r²SCAN, PBEsol and the LDA, with Bader's charges by critic2, 2 runs (24 atoms): 315 to 323 s each on 8 vCPUs (Intel Xeon).", "a crystal's one-shot HSE06 single point in VASP, after one in r²SCAN+rVV10, 3 runs (24 atoms): 256 to 330 s each on 16 vCPUs (AMD EPYC).", "a crystal's single points in VASP, in r²SCAN+rVV10, r²SCAN, PBEsol and the LDA, with Bader's charges by critic2, 2 runs (12 to 24 atoms): 179 to 523 s each on 16 vCPUs (AMD EPYC).", "a crystal's one-shot HSE06 single point in VASP, after one in r²SCAN+rVV10 (12 atoms): 197 s on 8 vCPUs (AMD EPYC).", "a crystal's r²SCAN+rVV10 relaxation in VASP, with steps from PET-MAD, 2 runs (12 atoms): 330 to 446 s each on 8 vCPUs (Intel Xeon)."]}